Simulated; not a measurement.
{"formula": "Na4LaSc3Se8", "space_group": "R-3m", "property": "spin–orbit splittings at the band edges", "method": {"name": "r²SCAN with spin–orbit coupling", "program": "dft", "known_error": "In our tests on 11 semiconductors with no atom heavier than tellurium, r²SCAN's split-off energies were typically 5% under the measured ones (in Carrier and Wei, arXiv:cond-mat/0403409), while its gaps are usually too narrow, and its spin splittings have had only one test against measurement (Sakano et al., arXiv:1205.3005)."}, "notes": ["The bands, and so the gap, were made self-consistent with spin–orbit coupling, with no atom moved.", "The crystal has an inversion, which with time reversal keeps every level twofold, so no band's spins are split.", "The remaining notes are on the crystal's structure and ground state.", "The gap in r²SCAN is typically 20 to 30% too narrow, by our tests."], "structure": {"cell": {"a": 8.096, "c": 20.691}, "sites": [["Na", "3a", 0, 0, 0], ["Na", "9e", 0.5, 0, 0], ["La", "3b", 0, 0, 0.5], ["Sc", "9d", 0.5, 0, 0.5], ["Se", "6c", 0, 0, 0.2391], ["Se", "18h", 0.1561, 0.8439, 0.0912]], "relaxed_in": "r²SCAN", "starting_structure": "a calculated one from the Alexandria database"}, "values": {"r²SCAN_gap_without_the_coupling_eV": 1.81, "r²SCAN_gap_with_the_coupling_eV": 1.67, "valence_top_at": "Γ", "conduction_bottom_at": "Γ", "valence_split_off_energy_eV": 0.39, "valence_spin_splitting_meV": 0, "valence_spin_splitting_coefficient_α_eV_Å": 0, "conduction_spin_splitting_meV": 0, "conduction_spin_splitting_coefficient_α_eV_Å": 0}, "ground_state": {"method": "r²SCAN", "program": "dft", "energy_above_hull_meV_per_atom": 31, "magnetic_order": "none"}, "notes_on_the_results": {"notes": ["Without the coupling, the valence edge at Γ has three levels within 285 meV. With it, the second pair of levels there lies 155 meV lower than the first, and the third 543 meV lower. That fits one threefold level which the crystal field has split, with a split-off energy of 390 meV, though the levels' orbitals weren't examined.", "Without the coupling, the conduction edge at Γ has three levels within 73 meV. With it, the second pair of levels there lies 2.8 meV higher than the first, and the third 75 meV higher. The closest fit to one threefold level has a split-off energy of 4.3 meV. That doesn't count as a value, since they may be unrelated f levels of La."]}, "run_times": {"this_property": ["r²SCAN+SOC single point with band energies (16 atoms, 3×3×3 k-mesh, with a search for the band edges over many further k-points): 12 s on 16 vCPUs (Intel Xeon)."]}}